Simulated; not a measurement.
{"formula": "FeP4", "space_group": "P2_1/c", "property": "surface energy and band edges", "of": {"face": "(0 1 0)", "termination": "half a plane of Fe, with 2 P at 0.75 Å, 2 P at 1.50 Å and Fe at 2.31 Å beneath it as cut"}, "method": {"name": "r²SCAN on a slab, with HSE06 for the band edges that are marked so", "program": "dft", "known_error": "In our tests on ten faces, ionisation energies were on average 0.4 eV off in HSE06 and 0.8 in r²SCAN, and up to 1.1 and 1.7 too low (MgO), and seven faces' affinities 0.3 and 0.4 eV off on average, and up to 0.9 and 1.2; the surface energy is untested."}, "notes": ["The slab has no spin, so any moment that Fe would take up at the face is left out.", "The band edges are the crystal's own, and leave out the face's states in the gap.", "The cut leaves half of one plane on each side, and a face that ends in a whole plane can have very different values.", "The cut breaks 9.5 Fe–P (2.24 to 2.25 Å) and 9.5 P–P (2.20 to 2.29 Å) bonds per nm², for the two new faces together.", "The slab is bare and stoichiometric. A learned potential (PET-OMat) chose its cut and starting positions, from which r²SCAN relaxed it, with its middle held. A reconstruction may have been missed.", "The remaining notes are on the crystal's structure and ground state.", "A real form can lie above another if it is made at high pressure or temperature. DFT can also misrank two forms, as r²SCAN puts rutile above anatase, and hcp Co above bcc.", "r²SCAN puts the magnetic metals Cr, Fe and Co too low in energy beside many of their compounds, so one that has been made can seem unstable, most of all where that element is among its competing phases.", "The gap in r²SCAN is typically 20 to 30% too narrow, by our tests."], "caution": "Some of these results are doubtful; see the notes after them.", "structure": {"cell": {"a": 4.615, "b": 13.641, "c": 6.997, "beta": 101.57}, "sites": [["Fe", "2a", 0, 0, 0], ["Fe", "4e", 0.1426, 0.1695, 0.3812], ["P", "4e", 0.0725, 0.7249, 0.8644], ["P", "4e", 0.1961, 0.5535, 0.2506], ["P", "4e", 0.2636, 0.6129, 0.6953], ["P", "4e", 0.3455, 0.1072, 0.1465], ["P", "4e", 0.3686, 0.056, 0.5706], ["P", "4e", 0.4927, 0.2195, 0.9686]], "relaxed_in": "r²SCAN", "starting_structure": "a calculated one from the Materials Project", "slab": {"atoms": 120, "thickness_A": 27.3, "surface_cell": {"a": 7.0, "b": 9.23, "gamma": 78.4}}}, "values": {"surface_energy_J_per_m2": 1.7, "ionisation_energy_eV": 5.39, "electron_affinity_eV": 4.16, "ionisation_energy_hse06_eV": 5.86, "electron_affinity_hse06_eV": 3.82, "gap_at_face_eV": 0.26, "filled_surface_states_above_valence_top_eV": 0.12, "empty_surface_states_below_conduction_bottom_eV": 0.84, "tensile_surface_stress_averaged_over_directions_N_per_m": 1.1, "outer_atoms_move_out_from_slab_middle_A": {"Fe": -1.11}}, "ground_state": {"method": "r²SCAN", "program": "dft", "energy_above_hull_meV_per_atom": 6, "magnetic_order": "none"}, "notes_on_the_results": {"notes": ["Relaxing forms new P–P bonds of 2.17 Å in place of severed ones.", "It moves Fe atoms by up to 1.5 Å, so the values are of a face that has rearranged, and may no longer end as it was cut.", "The band edges in HSE06 rest on its gap for the crystal, of 2.04 eV. If this gap lies between the filled and the empty d levels of Fe, HSE06 may overstate it, since in pyrite it sets such levels over 1 eV farther apart than GW does (Zhang and Jiang, 2021, Front. Chem. 9, 747972).", "Another cut of this face gives 1.51 J/m².", "The remaining notes are on the crystal's structure and ground state.", "The crystal lies 6 meV per atom above another structure of this formula, a measured one (COD 1539808) in space group C2/c."]}, "run_times": {"this_property": ["The learned potential PET-OMat, first guess at the structure, which DFT may not use (30 atoms): 13 s on 4 vCPUs (AMD EPYC).", "The learned potential PET-OMat, screening and relaxations of candidate slabs, 3 runs (at most 128 atoms): from 2.3 min (1 face) to 11 min (13 faces) on 16 vCPUs (AMD EPYC), summing to 16 min.", "r²SCAN relaxation in a fixed cell, 12 runs (cell with vacuum): from 21 s (30 atoms, 12 k-points, 8 steps) to 5.8 min (180 atoms, 12 k-points, 8 steps) on 16 vCPUs (AMD EPYC), summing to 21 min.", "r²SCAN single point, 21 runs: from 12 s (30 atoms, 105 k-points) to 5.1 min (180 atoms, 24 k-points, cell with vacuum) on 16 vCPUs (AMD EPYC), summing to 28 min.", "r²SCAN single point, 2 runs (30 atoms): 26 s (40 k-points) and 30 s (12 k-points, cell with vacuum) on 4 vCPUs (AMD EPYC).", "r²SCAN single point with band energies, 5 runs (cell with vacuum): from 1.8 min (60 atoms, 35 k-points, bands at 29 k-points) to 7.0 min (180 atoms, 24 k-points, bands at 14 k-points) on 16 vCPUs (AMD EPYC), summing to 19 min.", "r²SCAN single point with band energies, 2 runs (30 atoms, bands at 1 k-point): 16 s (24 k-points) and 27 s (36 k-points) on 4 vCPUs (AMD EPYC).", "HSE06 single point with band energies (30 atoms, 36 k-points, bands at 7 k-points): 47 s on 32 vCPUs (AMD EPYC).", "HSE06 single point (120 atoms, 6 k-points, cell with vacuum): 13 min on 32 vCPUs (Intel Xeon).", "HSE06 single point, 4 runs (cell with vacuum): from 65 s (30 atoms, 12 k-points) to 4.2 min (60 atoms, 10 k-points) on 16 vCPUs (AMD EPYC), summing to 11 min.", "Together these used 32 vCPU-hours.", "These runs were for 5 cuts of its faces together."]}}